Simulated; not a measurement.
{"formula": "Ba4SrO5", "space_group": "I4/m", "property": "spin–orbit splittings at the band edges", "method": {"name": "r²SCAN with spin–orbit coupling", "program": "dft", "known_error": "In our tests on 11 semiconductors with no atom heavier than tellurium, r²SCAN's split-off energies were typically 5% under the measured ones (in Carrier and Wei, arXiv:cond-mat/0403409), while its gaps are usually too narrow, and its spin splittings have had only one test against measurement (Sakano et al., arXiv:1205.3005)."}, "notes": ["The bands, and so the gap, were made self-consistent with spin–orbit coupling, with no atom moved.", "The crystal has an inversion, which with time reversal keeps every level twofold, so no band's spins are split.", "Coordinates of k are in the reciprocal axes of the conventional cell.", "The remaining notes are on the crystal's structure and ground state.", "The gap in r²SCAN is typically 20 to 30% too narrow, by our tests."], "structure": {"cell": {"a": 8.649, "c": 5.473}, "sites": [["Ba", "8h", 0.2024, 0.3984, 0], ["Sr", "2a", 0, 0, 0], ["O", "2b", 0, 0, 0.5], ["O", "8h", 0.0953, 0.7137, 0]], "relaxed_in": "r²SCAN", "starting_structure": "a calculated one from the Alexandria database"}, "values": {"r²SCAN_gap_without_the_coupling_eV": 2.53, "r²SCAN_gap_with_the_coupling_eV": 2.5, "valence_top_at": "zone-boundary point k = (1, 0, 0)", "conduction_bottom_at": "zone-boundary point k = (1, 0, 0)", "valence_spin_splitting_meV": 0, "valence_spin_splitting_coefficient_α_eV_Å": 0, "conduction_spin_splitting_meV": 0, "conduction_spin_splitting_coefficient_α_eV_Å": 0}, "ground_state": {"method": "r²SCAN", "program": "dft", "energy_above_hull_meV_per_atom": 15, "magnetic_order": "none"}, "notes_on_the_results": {"notes": ["Without the coupling, the valence edge at the zone-boundary point k = (1, 0, 0) has three levels within 245 meV. With it, the second pair of levels there lies 206 meV lower than the first, and the third 338 meV lower. The closest fit to one threefold level has a split-off energy of 168 meV. That doesn't count as a value, since without the coupling another level lies only 68 meV beyond them, and may be among those pairs.", "Without the coupling, the conduction edge isn't a threefold level that lies clear of the other bands, so it gets no split-off energy."]}, "run_times": {"this_property": ["r²SCAN+SOC single point with band energies (10 atoms, 45 k-points, with a search for the band edges): 44 s on 16 vCPUs (AMD EPYC)."]}}